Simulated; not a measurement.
{"material": "amorphous As₃₃Se₆₇", "family": "selector and phase-change alloys", "design": {"base": "Se", "second": "As", "second_percent": 33, "third": null, "third_percent": 0, "fourth": null, "fourth_percent": 0}, "nominal_atomic_percent": {"As": 33.0, "Se": 67.0}, "method": "One cell of this glass, which learned potentials quenched from the melt and DFT then relaxed. One cell's values scatter about the glass's. The melts were cooled under a load, which was chosen to bring six trial glasses near their measured densities. So fast a quench leaves more disorder than a real glass has, and the composition may really crystallise or unmix. VASP then calculated the cells in r²SCAN+rVV10 at one k-point, without spin. A cell counts as relaxed if no force is over 0.15 eV/Å. A learned potential proposes how the ions follow a strain or a field, and directions in which it slides are pinned. That can leave one cell's modulus a fifth too high. The moduli are Voigt's averages, an upper bound. Neighbours are counted within 0.4 Å of the sum of their covalent radii but not across four-membered rings, and their means are over the atoms. The mean bond length averages each kind of bond's median. The formation energy is from the elements' crystals and molecules, whose runs had their own cutoff and k-meshes, with no correction. The electrons' responses are plain r²SCAN's. The spectrum is of independent electrons on a finer mesh, with the empty bands raised by HSE06's shift. Tauc's line is fitted where α is 100,000 to 400,000 per cm. The index is at 1550 nm, from that spectrum alone. The index leaves out the defects' absorption, below the Tauc gap or under 0.25 eV in r²SCAN. A nearly gapless cell's index can be a fifth from the others'.", "check_against_measurements": {"summary": "Against measurements on chalcogenide films and glasses, this method's mean error, and its root-mean-square error in a change, were: density 3% low and 4% (32 cases, and 1 with no value); Young's modulus 14% low and 20% (32 cases); index 7% high and 11% (18 cases); dielectric constant κ 4% high and 24% (8 cases, and 2 with no value); Tauc gap 22% low and 29% (27 cases). Over amorphous materials of all sorts, they were 1% high and 2% for 50 bond lengths, and 1% high and 13% for 53 coordination numbers. Between like materials the Tauc gap did no better than predicting no change. There were too few cases to judge dielectric constant κ. No formation energy or thermal conductivity was compared.", "properties": {"density": {"bar": "met", "least_change_taken_as_resolved": "10%"}, "Young's modulus": {"bar": "missed, with an error in a change of 20%, against a bar of 13% and 44% for predicting no change", "least_change_taken_as_resolved": "22%"}, "refractive index": {"bar": "missed, with an error in a change of 11%, against a bar of 3.5% and 22% for predicting no change", "least_change_taken_as_resolved": "13%"}, "mean bond length": {"bar": "missed, with an error in a change of 2.7% among films, against a bar of 2% and 22% for predicting no change", "least_change_taken_as_resolved": "4%"}, "mean coordination number": {"bar": "missed, with an error in a change of 13% (15% among films), against a bar of 10% and 69% for predicting no change", "least_change_taken_as_resolved": "17%"}}, "failed": {"Tauc gap, between like materials": "an error in a change of 29%, against a bar of 9% and 24% for predicting no change"}}, "atoms_in_the_cell": {"As": 34, "Se": 69}, "density_g_per_cm3": 4.353, "youngs_modulus_gpa": 12.865, "mean_coordination": 2.33, "mean_bond_length_angstrom": 2.413, "formation_energy_ev_per_atom": -0.026, "static_dielectric_constant": 9.509, "refractive_index": 2.717, "tauc_gap_ev": 1.614, "bulk_modulus_gpa": 12.499, "shear_modulus_gpa": 4.842, "electronic_dielectric_constant": 7.21, "hse06_gap_between_levels_at_gamma_ev": 1.908, "failures": [], "structure_from_the_learned_potential": {"cubic_cell_side_angstrom": 14.4, "positions_angstrom": {"As": [[4.095, 12.888, 0.482], [11.805, 12.92, 14.217], [3.092, 0.883, 3.165], [3.574, 1.626, 8.274], [7.436, 1.305, 2.778], [11.432, 13.002, 3.429], [9.944, 4.646, 5.665], [7.187, 4.285, 1.103], [0.415, 0.653, 1.069], [8.269, 0.66, 11.57], [9.408, 8.074, 12.362], [13.062, 0.7, 5.482], [8.883, 6.632, 3.407], [0.823, 5.543, 9.582], [2.206, 4.604, 14.392], [1.708, 9.579, 11.426], [9.822, 3.532, 13.411], [4.017, 9.404, 1.476], [6.655, 6.68, 10.9], [13.724, 9.811, 14.01], [3.908, 9.513, 5.177], [8.12, 12.489, 2.985], [11.674, 9.444, 6.043], [2.762, 1.734, 11.857], [8.049, 12.457, 7.738], [0.512, 8.91, 4.578], [4.578, 9.166, 9.304], [2.842, 6.748, 7.325], [6.502, 7.364, 5.711], [10.475, 12.383, 10.39], [0.845, 13.138, 12.278], [13.637, 5.745, 12.654], [10.5, 2.396, 8.939], [13.545, 13.447, 8.359]], "Se": [[14.394, 11.698, 6.976], [1.211, 0.41, 10.55], [9.232, 4.298, 9.738], [11.685, 0.199, 1.585], [4.349, 12.286, 8.165], [7.447, 3.472, 13.224], [8.642, 8.343, 5.07], [10.402, 1.453, 12.33], [13.582, 11.78, 0.997], [3.631, 3.177, 10.122], [2.526, 2.943, 6.503], [10.433, 5.022, 11.607], [13.328, 8.008, 1.171], [0.865, 14.308, 3.327], [5.901, 1.954, 7.729], [11.752, 3.799, 4.245], [7.762, 7.558, 8.94], [2.704, 1.479, 0.858], [1.708, 10.044, 13.802], [13.898, 3.559, 9.549], [5.7, 2.125, 5.412], [8.461, 8.183, 1.6], [5.505, 9.459, 3.387], [5.262, 12.576, 6.028], [9.431, 13.875, 4.514], [11.552, 14.212, 7.22], [6.334, 12.527, 9.503], [4.217, 14.194, 11.734], [12.093, 7.162, 5.392], [8.648, 12.701, 11.928], [12.843, 10.058, 4.042], [1.511, 6.454, 13.049], [8.814, 0.668, 9.224], [13.685, 2.816, 1.113], [5.47, 10.902, 0.256], [8.042, 14.053, 1.109], [9.509, 10.855, 8.771], [11.58, 10.644, 11.712], [3.899, 5.704, 1.394], [5.659, 14.252, 13.611], [3.851, 10.603, 11.115], [0.583, 0.381, 6.924], [0.502, 6.167, 7.289], [9.298, 2.665, 6.835], [13.299, 3.051, 5.819], [0.691, 4.508, 1.886], [9.369, 6.712, 14.359], [2.434, 8.968, 8.192], [10.109, 11.24, 2.411], [13.982, 3.398, 11.898], [2.069, 10.723, 4.173], [7.175, 5.83, 7.445], [4.821, 7.486, 0.177], [13.479, 6.914, 10.572], [4.318, 4.023, 5.399], [13.393, 9.733, 7.764], [10.083, 10.087, 13.453], [11.238, 5.915, 7.231], [5.611, 2.603, 1.833], [7.112, 8.739, 12.082], [0.845, 7.725, 2.453], [0.238, 11.387, 10.72], [4.623, 13.424, 2.793], [8.986, 3.103, 2.252], [6.661, 5.74, 3.951], [4.344, 7.014, 10.406], [13.067, 14.174, 12.553], [3.11, 7.19, 4.941], [6.986, 10.959, 6.145]]}}, "structure_relaxed_by_dft": {"cubic_cell_side_angstrom": 14.502, "positions_angstrom": {"As": [[4.125, 12.923, 0.435], [11.895, 12.972, 14.361], [3.146, 0.836, 3.147], [3.501, 1.737, 8.407], [7.508, 1.262, 2.769], [11.535, 13.084, 3.51], [10.029, 4.715, 5.681], [7.287, 4.256, 1.169], [0.439, 0.645, 1.041], [8.378, 0.747, 11.611], [9.42, 8.181, 12.448], [13.15, 0.794, 5.534], [8.888, 6.755, 3.378], [0.814, 5.611, 9.657], [2.322, 4.592, 0.056], [1.711, 9.642, 11.481], [9.949, 3.571, 13.518], [4.068, 9.445, 1.473], [6.676, 6.776, 10.897], [13.851, 9.825, 14.049], [3.905, 9.541, 5.231], [8.222, 12.553, 2.981], [11.725, 9.549, 6.016], [2.688, 1.625, 12.014], [8.11, 12.514, 7.826], [0.491, 8.913, 4.61], [4.598, 9.255, 9.347], [2.744, 6.812, 7.372], [6.51, 7.405, 5.75], [10.555, 12.525, 10.478], [0.749, 13.179, 12.372], [13.803, 5.744, 12.829], [10.574, 2.497, 8.976], [13.591, 13.559, 8.401]], "Se": [[14.42, 11.802, 6.994], [1.152, 0.35, 10.641], [9.316, 4.385, 9.855], [11.93, 0.15, 1.637], [4.426, 12.392, 8.168], [7.586, 3.486, 13.36], [8.65, 8.408, 5.094], [10.516, 1.5, 12.394], [13.734, 11.812, 0.912], [3.569, 3.153, 10.369], [2.539, 3.098, 6.6], [10.589, 5.041, 11.698], [13.443, 8.069, 1.158], [0.857, 14.493, 3.331], [5.84, 2.052, 7.965], [11.88, 3.855, 4.302], [7.796, 7.633, 8.919], [2.765, 1.414, 0.848], [1.739, 10.039, 13.868], [13.965, 3.646, 9.649], [5.733, 2.052, 5.634], [8.482, 8.292, 1.55], [5.499, 9.506, 3.423], [5.404, 12.707, 6.068], [9.495, 14.007, 4.485], [11.63, 14.41, 7.273], [6.35, 12.609, 9.58], [4.135, 14.177, 11.826], [12.119, 7.25, 5.391], [8.67, 12.877, 11.956], [12.96, 10.099, 4.035], [1.574, 6.462, 13.238], [8.935, 0.699, 9.254], [13.864, 2.86, 1.006], [5.508, 10.934, 0.221], [8.151, 14.116, 1.104], [9.596, 10.949, 8.893], [11.619, 10.779, 11.849], [4.05, 5.704, 1.416], [5.68, 14.246, 13.605], [3.848, 10.697, 11.142], [0.567, 0.38, 6.962], [0.381, 6.289, 7.392], [9.367, 2.739, 6.877], [13.399, 3.133, 5.922], [0.804, 4.423, 1.943], [9.393, 6.79, 14.429], [2.458, 9.078, 8.201], [10.24, 11.307, 2.481], [14.146, 3.401, 11.981], [2.051, 10.749, 4.262], [7.289, 5.867, 7.45], [4.869, 7.521, 0.176], [13.623, 6.976, 10.799], [4.418, 3.996, 5.497], [13.467, 9.792, 7.732], [10.093, 10.189, 13.555], [11.299, 6.008, 7.26], [5.702, 2.561, 1.777], [7.111, 8.819, 12.122], [0.84, 7.778, 2.455], [0.192, 11.431, 10.795], [4.626, 13.431, 2.764], [9.079, 3.054, 2.29], [6.675, 5.833, 3.938], [4.359, 7.098, 10.427], [13.101, 14.256, 12.65], [3.089, 7.229, 4.974], [7.08, 11.046, 6.194]]}}, "run_times": ["melt and quench on a learned NEP in LAMMPS, and an anneal on PET-MAD-S 1.6, 6 runs (97 to 103 atoms): 703 to 1,156 s each on 4 vCPUs (AMD EPYC, Intel Xeon).", "r²SCAN+rVV10 relaxation in VASP, 6 runs (97 to 103 atoms): 411 to 2,178 s each on 16 vCPUs (AMD EPYC, Intel Xeon).", "r²SCAN response to a field in VASP, 3 runs (97 to 103 atoms): 2,157 to 2,661 s each on 16 vCPUs (AMD EPYC).", "r²SCAN+rVV10 force constants in VASP, 3 runs (97 to 103 atoms): 577 to 978 s each on 16 vCPUs (AMD EPYC, Intel Xeon).", "r²SCAN+rVV10 elastic constants in VASP, 6 runs (97 to 103 atoms): 636 to 1,660 s each on 16 vCPUs (AMD EPYC, Intel Xeon).", "HSE06 levels in VASP, 4 runs (97 to 103 atoms): 193 to 288 s each on 16 vCPUs (AMD EPYC).", "r²SCAN optical spectrum in VASP, 4 runs (97 to 103 atoms): 385 to 780 s each on 16 vCPUs (AMD EPYC, Intel Xeon).", "r²SCAN response to a field in VASP, with no result: 65 s on 16 vCPUs (Intel Xeon)."]}